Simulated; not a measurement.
{"series": "Ions by the loss of L from Rh(hfac)L (L neutral), in the gas", "what_changes": "the ligand L", "about": "These values are gathered from the members' own records, and the series may have further members that aren't given here. A pair of members is compared in the methods that have both. The methods disagree on it if two put it in opposite orders, each by more than any stated margin, and it's otherwise too close to tell if one is within that margin. Signs are counted likewise. A percentage is null where the mean size is within the margin. Agreement between methods doesn't show that they're right.", "quantities": [{"quantity": "the threshold at 0 K of dissociative ionisation, in eV", "methods_and_checks": ["A threshold is the least energy that an electron has to bring for the parts at rest, with no barrier or resonance calculated, and a negative one means that the step gives out energy. Single points in PySCF, in a triple-zeta basis with diffuse functions (quadruple zeta for CCSD(T)), on ωB97X-D3(BJ) structures, with a shared spin–orbit shift and, unless the value is vertical, zero-point energy. A member may never have been made. Each ion has the lowest form that any start reached. Other isomers weren't searched for, and may lie lower. The check that follows covers only the members that are marked as within it. On 16 measured thresholds of dissociative ionisation (of halomethanes, three hydrides and three carbonyls), ωB97M-V is off by a mean of 0.25 eV (2.1%), which passes the limit of 3% that was set beforehand, as do its trends."], "members": [{"member": "e⁻ + Rh(hfac)(cod) → Rh(hfac)⁺ + cod + 2 e⁻ (L = cod, 1,5-cyclooctadiene)", "ωB97M-V": 11.74, "PBE0-D3(BJ)": 11.84, "r²SCAN-D4": 12.04, "B2GP-PLYP-D3(BJ)": 12.4}, {"member": "e⁻ + Rh(hfac)(C2H4) → Rh(hfac)⁺ + C2H4 + 2 e⁻ (L = C2H4, ethylene)", "ωB97M-V": 9.82, "PBE0-D3(BJ)": 9.86, "r²SCAN-D4": 9.93, "B2GP-PLYP-D3(BJ)": 10.1}, {"member": "e⁻ + Rh(hfac)(CO) → Rh(hfac)⁺ + CO + 2 e⁻ (L = CO, carbonyl)", "ωB97M-V": 10.02, "PBE0-D3(BJ)": 10.23, "r²SCAN-D4": 10.39, "B2GP-PLYP-D3(BJ)": 10.43}], "agreement": {"margin": 0.05, "all methods": {"on_each_member's_sign": {"agree": 3, "disagree": 0}, "on_each_pair's_order": {"agree": 3, "disagree": 0}}, "PBE0-D3(BJ) against ωB97M-V": {"on_each_member's_sign": {"agree": 3, "disagree": 0}, "on_each_pair's_order": {"agree": 3, "disagree": 0}, "mean_difference": 0.117, "mean_absolute_difference_as_percent_of_the_mean_size": 1.1, "mean_absolute_difference_in_changes_between_members_as_percent_of_their_mean_size": 8.9}, "r²SCAN-D4 against ωB97M-V": {"on_each_member's_sign": {"agree": 3, "disagree": 0}, "on_each_pair's_order": {"agree": 3, "disagree": 0}, "mean_difference": 0.26, "mean_absolute_difference_as_percent_of_the_mean_size": 2.5, "mean_absolute_difference_in_changes_between_members_as_percent_of_their_mean_size": 13.5}, "B2GP-PLYP-D3(BJ) against ωB97M-V": {"on_each_member's_sign": {"agree": 3, "disagree": 0}, "on_each_pair's_order": {"agree": 3, "disagree": 0}, "mean_difference": 0.45, "mean_absolute_difference_as_percent_of_the_mean_size": 4.3, "mean_absolute_difference_in_changes_between_members_as_percent_of_their_mean_size": 19.8}}}, {"quantity": "the threshold at 0 K of dissociative attachment, with the electron on what remains, in eV", "methods_and_checks": ["A threshold is the least energy that an electron has to bring for the parts at rest, with no barrier or resonance calculated, and a negative one means that the step gives out energy. Single points in PySCF, in a triple-zeta basis with diffuse functions (quadruple zeta for CCSD(T)), on ωB97X-D3(BJ) structures, with a shared spin–orbit shift and, unless the value is vertical, zero-point energy. A member may never have been made. Each ion has the lowest form that any start reached. Other isomers weren't searched for, and may lie lower. Thresholds of attachment aren't checked against measurements."], "members": [{"member": "e⁻ + Rh(hfac)(cod) → Rh(hfac)⁻ + cod (L = cod, 1,5-cyclooctadiene)", "note": "In ωB97M-V, Rh(hfac)⁻ is a mixture of spins (⟨S²⟩ is 1.36, against 0.75 for a pure doublet), and no energy is corrected for that.", "ωB97M-V": 2.05, "PBE0-D3(BJ)": 2.11, "r²SCAN-D4": 2.23, "B2GP-PLYP-D3(BJ)": 2.81}, {"member": "e⁻ + Rh(hfac)(C2H4) → Rh(hfac)⁻ + C2H4 (L = C2H4, ethylene)", "note": "In ωB97M-V, Rh(hfac)⁻ is a mixture of spins (⟨S²⟩ is 1.36, against 0.75 for a pure doublet), and no energy is corrected for that.", "ωB97M-V": 0.13, "PBE0-D3(BJ)": 0.13, "r²SCAN-D4": 0.12, "B2GP-PLYP-D3(BJ)": 0.5}, {"member": "e⁻ + Rh(hfac)(CO) → Rh(hfac)⁻ + CO (L = CO, carbonyl)", "note": "In ωB97M-V, Rh(hfac)⁻ is a mixture of spins (⟨S²⟩ is 1.36, against 0.75 for a pure doublet), and no energy is corrected for that.", "ωB97M-V": 0.34, "PBE0-D3(BJ)": 0.5, "r²SCAN-D4": 0.58, "B2GP-PLYP-D3(BJ)": 0.83}], "agreement": {"margin": 0.05, "all methods": {"on_each_member's_sign": {"agree": 3, "disagree": 0}, "on_each_pair's_order": {"agree": 3, "disagree": 0}}, "PBE0-D3(BJ) against ωB97M-V": {"on_each_member's_sign": {"agree": 3, "disagree": 0}, "on_each_pair's_order": {"agree": 3, "disagree": 0}, "mean_difference": 0.0733, "mean_absolute_difference_as_percent_of_the_mean_size": 8.7, "mean_absolute_difference_in_changes_between_members_as_percent_of_their_mean_size": 8.3}, "r²SCAN-D4 against ωB97M-V": {"on_each_member's_sign": {"agree": 3, "disagree": 0}, "on_each_pair's_order": {"agree": 3, "disagree": 0}, "mean_difference": 0.137, "mean_absolute_difference_as_percent_of_the_mean_size": 17.1, "mean_absolute_difference_in_changes_between_members_as_percent_of_their_mean_size": 13.0}, "B2GP-PLYP-D3(BJ) against ωB97M-V": {"on_each_member's_sign": {"agree": 3, "disagree": 0}, "on_each_pair's_order": {"agree": 3, "disagree": 0}, "mean_difference": 0.54, "mean_absolute_difference_as_percent_of_the_mean_size": 64.3, "mean_absolute_difference_in_changes_between_members_as_percent_of_their_mean_size": 20.3}}}]}